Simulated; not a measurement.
{"formula": "AgAu14Al", "space_group": "P4/mmm", "property": "Mössbauer parameters", "of": {"nucleus": "197Au"}, "method": {"name": "r²SCAN", "program": "dft", "known_error": "Those of linear gold(I) were 11 to 38% too small, and those of square-planar gold(III) up to 1.9 mm/s off, most of all where the measured one is near zero."}, "notes": ["Spin–orbit coupling is left out, which can move the gradients at and beside Au. In our tests it moved some heavy elements' by next to nothing, and Bi's in Bi₂Se₃ by over half."], "caution": "Some of these results are doubtful; see the notes after them.", "structure": {"cell": {"a": 5.841, "c": 8.124}, "sites": [["Ag", "1a", 0, 0, 0], ["Au", "1b", 0, 0, 0.5], ["Au", "1d", 0.5, 0.5, 0.5], ["Au", "2e", 0, 0.5, 0.5], ["Au", "2f", 0, 0.5, 0], ["Au", "8r", 0.2538, 0.2538, 0.2444], ["Al", "1c", 0.5, 0.5, 0]], "relaxed_in": "r²SCAN", "starting_structure": "a calculated one from the Alexandria database"}, "values": {"sites": {"Au1": {"isomer_shift_mm_per_s": null, "quadrupole_splitting_mm_per_s": 0.21, "Vzz_1e21_V_per_m2": 1.94, "asymmetry": 0, "Vzz_axis": "along c"}, "Au2": {"isomer_shift_mm_per_s": null, "quadrupole_splitting_mm_per_s": -0.04}, "Au3": {"isomer_shift_mm_per_s": null, "quadrupole_splitting_mm_per_s": -0.08}, "Au4": {"isomer_shift_mm_per_s": null, "quadrupole_splitting_mm_per_s": -0.75, "Vzz_1e21_V_per_m2": -6.79, "asymmetry": 0.5, "Vzz_axis": "along c"}, "Au5": {"isomer_shift_mm_per_s": null, "quadrupole_splitting_mm_per_s": -0.48, "Vzz_1e21_V_per_m2": -4.22, "asymmetry": 0.7, "Vzz_axis": "at right angles to c"}}}, "ground_state": {"method": "r²SCAN", "program": "dft", "energy_above_hull_meV_per_atom": 16, "magnetic_order": "none"}, "notes_on_the_results": {"notes": ["The parameters are for atoms at rest. Velocities are for the γ ray of 77.3 keV. The splitting has the sign of eQVzz, for the ground level's tabulated quadrupole moment Q of +547 mb (Stone, IAEA, INDC(NDS)-0833, 2021). A site's number counts its element's sites in the structure's order.", "At Au1 the isomer shift comes out as −0.39 mm/s.", "At Au2 the isomer shift comes out as −0.90 mm/s.", "At Au2, a coarser mesh of k-points changes the quadrupole splitting by 0.03 mm/s.", "So its gradient, in 10²¹ V/m², isn't given as a value: Vzz = −0.40 along c and η = 0.", "At Au3 the isomer shift comes out as −0.93 mm/s.", "At Au3, a coarser mesh of k-points changes the quadrupole splitting by 0.03 mm/s.", "So its gradient, in 10²¹ V/m², isn't given as a value: Vzz = −0.62 at right angles to c (towards a neighbouring Au) and η = 0.95.", "At Au4 the isomer shift comes out as −0.03 mm/s.", "At Au4, a coarser mesh of k-points changes the quadrupole splitting by 0.04 mm/s.", "At Au5 the isomer shift comes out as −0.32 mm/s.", "By Löwdin's projections in the DFT code, Au1's d orbitals hold 9.78 electrons, and dxy + dx²−y² − (dxz + dyz)/2 − dz² is 0.00, with z along the axis of Vzz; Au4's d orbitals hold 9.74 electrons, and dxy + dx²−y² − (dxz + dyz)/2 − dz² is −0.01, with z along the axis of Vzz; Au5's d orbitals hold 9.75 electrons, and dxy + dx²−y² − (dxz + dyz)/2 − dz² is −0.01, with z along the axis of Vzz. These counts move charge from anions to cations, so they compare only between sites with like neighbours, and to about 0.03 electron. A positive imbalance makes Vzz more positive, but uneven p orbitals, which aren't counted, often outweigh it.", "The isomer shift is against a source in Pt, from the density at the nucleus by a straight line that is fitted to the measured shifts of 12 sites. It misses those by nearly a fifth of their range, so the shift isn't given as a value."]}, "run_times": {"this_property": ["r²SCAN single point with electric field gradients (16 atoms, 720 k-points): 1.7 min on 4 vCPUs (Intel Xeon).", "r²SCAN single point with electric field gradients on a coarser k-mesh as a check (16 atoms, 360 k-points): 2.1 min on 4 vCPUs (Intel Xeon).", "r²SCAN single point (16 atoms, 768 k-points): 50 s on 16 vCPUs (Intel Xeon).", "Together these used 28 vCPU-minutes."]}}